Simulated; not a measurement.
{"formula": "Sn(NH2)2F2", "space_group": "C2/m", "property": "Seebeck coefficient against doping and temperature", "of": {"carriers": "electrons"}, "method": {"name": "Boltzmann equation at a constant relaxation time, on r²SCAN's bands with spin–orbit coupling and without rVV10", "program": "The DFT code and BoltzTraP2 26.3.1", "known_error": "In our only tests with gaps over 1 eV in r²SCAN, on three oxides and TiCoSb, whose gaps reach 2.2 eV, it fell short of all 14 measured coefficients, typically by a third."}, "notes": ["BoltzTraP2 interpolated the bands from 610 k-points that symmetry leaves distinct, and misses further points near the edges by about 1 meV.", "Each mass is that of one parabolic band with as many electrons and the same conductivity or Seebeck coefficient.", "The values without an axis are for grains of all orientations side by side. In so low a symmetry the axes are the conductivity's principal ones, which are found anew at each doping and temperature.", "While one sign of carrier conducts, the coefficient depends on how the relaxation time changes with energy, and not on its length. The second set of values has scattering in proportion to the density of states, which in doped crystals missed measurements by more, nearly always falling short, and sometimes had the wrong sign.", "The highest power factor is sought among the dopings of 10¹⁷ to 10²¹ per cm³ that give the coefficient the carriers' own sign, and leave the Fermi level within 0.5 eV of the gap.", "Doping only moves the Fermi level in the static crystal's bands, which is crude at 10²¹ per cm³. Phonon drag and polarons are left out, and whether the crystal can be so doped or so heated isn't calculated.", "The remaining notes are on the crystal's structure and ground state.", "The gap in r²SCAN+rVV10 is typically 20 to 30% too narrow, by our tests."], "caution": "Some of these results are doubtful; see the notes after them.", "values": {"net_doping_per_cm3": [1e+18, 1e+19, 1e+20, 1e+21], "seebeck_coefficient_microvolt_per_K": {"300 K": [-385, -196, -60, null], "600 K": [-475, -280, -111, null], "900 K": [-528, -332, -151, null]}, "seebeck_coefficient_with_scattering_by_density_of_states_microvolt_per_K": {"300 K": [-336, -154, -38, null], "600 K": [-426, -234, -76, null], "900 K": [-478, -283, -109, null]}, "seebeck_coefficient_by_axis_microvolt_per_K": {"best conducting": {"300 K": [-385, -196, -60, null], "600 K": [-475, -280, -111, null], "900 K": [-529, -332, -152, null]}, "second": {"300 K": [-385, -196, -60, null], "600 K": [-475, -280, -111, null], "900 K": [-528, -332, -151, null]}, "third": {"300 K": [-385, -196, -60, null], "600 K": [-475, -280, -111, null], "900 K": [-529, -332, -151, null]}}, "conductivity_over_relaxation_time_1e18_per_ohm_m_s": {"300 K": [0.067, 0.67, 6.4, null], "600 K": [0.065, 0.65, 6.3, null], "900 K": [0.063, 0.63, 6.1, null]}, "conductivity_over_relaxation_time_by_axis_1e18_per_ohm_m_s": {"best conducting": {"300 K": [0.094, 0.94, 8.9, null], "600 K": [0.092, 0.91, 8.8, null], "900 K": [0.089, 0.89, 8.6, null]}, "second": {"300 K": [0.059, 0.58, 5.5, null], "600 K": [0.057, 0.57, 5.5, null], "900 K": [0.055, 0.55, 5.3, null]}, "third": {"300 K": [0.048, 0.48, 4.6, null], "600 K": [0.047, 0.47, 4.5, null], "900 K": [0.046, 0.46, 4.4, null]}}, "fermi_level_above_the_conduction_band_bottom_eV": {"300 K": [-0.05, 0.02, 0.17, null], "600 K": [-0.15, -0.03, 0.16, null], "900 K": [-0.28, -0.1, 0.14, null]}, "conductivity_mass_in_electron_masses": {"300 K": [0.42, 0.42, 0.44, null], "600 K": [0.43, 0.43, 0.45, null], "900 K": [0.44, 0.45, 0.46, null]}, "seebeck_mass_in_electron_masses": {"300 K": [0.43, 0.43, 0.44, null], "600 K": [0.43, 0.43, 0.44, null], "900 K": [0.44, 0.44, 0.44, null]}, "highest_power_factor_over_relaxation_time_1e10_W_per_m_K2_s": {"300 K": 2.8, "600 K": 7.8, "900 K": 14}, "doping_at_that_power_factor_per_cm3": {"300 K": 3e+19, "600 K": 7e+19, "900 K": 1e+20}, "seebeck_coefficient_at_that_power_factor_microvolt_per_K": {"300 K": -131, "600 K": -132, "900 K": -136}, "gap_of_these_bands_eV": 3.8}, "structure": {"cell": {"a": 10.676, "b": 3.265, "c": 4.974, "beta": 107.35}, "sites": [["Sn", "2a", 0, 0, 0], ["N", "4i", 0.3891, 0, 0.7629], ["H", "4i", 0.294, 0, 0.7696], ["H", "4i", 0.3872, 0, 0.5567], ["F", "4i", 0.1195, 0, 0.7548]], "relaxed_in": "r²SCAN+rVV10", "starting_structure": "a measured one, of the deuterated compound, from the Crystallography Open Database"}, "ground_state": {"method": "r²SCAN+rVV10", "program": "dft", "energy_above_hull_meV_per_atom": 0, "magnetic_order": "none"}, "notes_on_the_results": {"notes": ["The bands have a gap of 3.80 eV, against a gap of 3.80 eV without spin–orbit coupling.", "Within 0.3 eV of their bottom, the conduction bands have minima at Γ (one valley).", "A null Seebeck coefficient at one doping is where the Fermi level would lie over 0.5 eV beyond the gap, which wasn't calculated."]}, "run_times": {"this_property": ["r²SCAN single point, 2 runs (9 atoms): 5 s (120 k-points) and 7 s (450 k-points) on 4 vCPUs (AMD EPYC).", "r²SCAN single point with band energies, 4 runs (9 atoms, 120 k-points): from 4 s (bands at 21 k-points) to 9 s (bands at 217 k-points) on 4 vCPUs (AMD EPYC), summing to 22 s.", "r²SCAN+SOC single point with band energies, 3 runs (9 atoms, 120 k-points): from 11 s (bands at 268 k-points) to 24 s (bands at 254 k-points) on 16 vCPUs (Intel Xeon), summing to 47 s.", "BoltzTraP2, band interpolation and Boltzmann transport (9 atoms, 3 bands, 610 irreducible k-points): 10 s on 4 vCPUs (AMD EPYC).", "BoltzTraP2, band interpolation and search for valleys (9 atoms, 3 bands, 610 irreducible k-points): 9 s on 4 vCPUs (AMD EPYC).", "Together these used 16 vCPU-minutes."]}}